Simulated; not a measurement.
{"fragment": "CH3CH(CH3)OH", "formula": "C3H8O", "face": "Al₃Ti(110)", "about": "Part of a network of reactions for the thermal atomic layer deposition of Al3Ti on itself. The slab was cut from the crystal at rev-vdW-DF2's lattice (a = 3.833, c = 8.610 Å), and is 8.1 Å thick, with its lowest 57% of atoms held and Al outermost. In rev-vdW-DF2 it had the lowest surface energy of 23 endings of 9 low-index faces that aren't polar, each in its smallest cell, at chemical potentials midway between those of the film's equilibria with its two neighbouring solids. In rev-vdW-DF2's tests of this slab with Cl, CO and an adatom, a finer k-mesh than the energies' moved an energy of adsorption by up to 0.03 eV (1.9%), a wider cell (where the site was the same) by 0.007 eV (0.5%), and more held layers by 0.07 eV (4.5%), where the percentages are of those energies' mean size.", "method": "Plane-wave PAW DFT. rev-vdW-DF2 made the structures and vibrations, from starts that learned potentials proposed, and r²SCAN+rVV10, optB88-vdW and RPBE are single points on those structures. optB88-vdW is close kin to rev-vdW-DF2, so their agreement shows little, and RPBE has no dispersion, so it binds large fragments too weakly. A star marks what is adsorbed. Each fragment is alone in its cell on a clean face, where a film that grows is crowded and rough. Energies are electronic, with no zero-point energy unless they say so. The slab is Al66Ti18, with its lowest 48 atoms held, in a cell of 1.40 nm² by 27.5 Å, with a dipole correction. Its k-mesh is 2×2 shifted for structures and 3×3 shifted for energies, which are extrapolated from a Gaussian smearing of 0.2 eV. Each energy had a search for lower electronic states. rev-vdW-DF2's also tested for a magnet, and the other methods have spin only where it found one. Free molecules and solids were relaxed in rev-vdW-DF2 too, in cells and meshes of their own, and each method has one cutoff for them and the slab. Atoms count as bonded within 1.22 times the sum of their covalent radii plus 0.1 Å, and hollows of different stacking aren't told apart. Wavenumbers are with the slab held still, so by the reduced mass the stretch of a bond to one of its atoms is too low, by up to about half where that atom is much the lighter.", "search": "The learned potential PET-MAD relaxed 112 starts, which were made by docking it at random sites. It then tried 64 changes to the lowest. Another learned potential relaxed 144 more starts. DFT relaxed 5 of the proposed structures.", "known_errors": ["Against 9 binding energies of H, O and small molecules on Ru, Rh and Ir, derived from measurements, the mean absolute error was 0.33 eV (29% of the mean size) in rev-vdW-DF2, 0.49 (43%) in r²SCAN+rVV10, 0.33 (29%) in optB88-vdW and 0.29 (25%) in RPBE. In rev-vdW-DF2, all of them were too strong. RPBE's error is mostly that of NH₃ and two alkanes, which it binds too weakly or not at all. In rev-vdW-DF2, 7 differences between them of over 0.2 eV (0.61 on average) were 25% off, and 100% had the right sign. So rev-vdW-DF2 missed our pass mark (0.2 eV and 25%, with differences under 50% off and 85% right in sign). Trends between faces are barely tested. No measured case had a halogen, a precursor or a large ligand, or was on Mo or a compound.", "A random 75 early fragments were searched again, about three times as hard and from another seed. In rev-vdW-DF2 that found a state over 0.1 eV lower (3% of a mean formation energy) in 6 of them, by at most 0.8 eV. The larger ones among them had had about 50 to 65 starts on PET-MAD, where later ones have 112."], "adsorption_energy_eV": {"reaction": "CH3CH(CH3)OH(g) → CH3CH(CH3)OH*", "rev-vdW-DF2": -0.83, "r²SCAN+rVV10": -0.92, "optB88-vdW": -0.89, "RPBE": -0.23, "range": "0.69 eV, 96% of their mean size (0.09 eV without RPBE)", "signs": "agree"}, "formation_energy_eV": {"reaction": "3 CH4(g) + H2O(g) → CH3CH(CH3)OH* + 3 H2(g)", "rev-vdW-DF2": 1.3, "r²SCAN+rVV10": 1.45, "optB88-vdW": 1.23, "RPBE": 2.36, "range": "1.13 eV, 71% of their mean size (0.22 eV without RPBE)", "signs": "agree"}, "desorption": {"about": "Whole, by detailed balance with an ideal gas, assuming that every collision sticks with no barrier, on 15 sites a nm². It may react sooner. The adsorbate's atoms vibrate harmonically on a rigid slab, with imaginary modes and those under 50 cm⁻¹ raised to that, which understates the entropy of what is loosely bound.", "°C": [200, 300, 400], "rev-vdW-DF2_zero_point_change_on_adsorbing_eV": 0.03, "free_energy_of_adsorption_at_10_Pa_eV": {"rev-vdW-DF2": [0.41, 0.65, 0.89], "r²SCAN+rVV10": [0.32, 0.56, 0.8], "optB88-vdW": [0.35, 0.59, 0.83]}, "log10_rate_constant_per_s": {"rev-vdW-DF2": [8.3, 9.7, 10.6], "r²SCAN+rVV10": [7.4, 8.9, 9.9], "optB88-vdW": [7.7, 9.2, 10.2], "range": [0.9, 0.8, 0.7]}, "unbound_at_this_structure_or_too_weakly_bound_for_a_rate_in": ["RPBE"]}, "in_rev-vdW-DF2": {"bonded": "O to 1 Al", "bonds_to_the_slab_Å": {"O11–Al(s)": [2.0]}, "own_bonds_Å": {"C1–C5": 1.51, "C5–C7": 1.51, "C5–O11": 1.48}, "bader_charge_e": -0.12, "bader_charges_e": {"C1": 0.03, "C5": 0.4, "C7": 0.01, "O11": -1.21}, "work_function_eV": {"clean": 4.3, "with_it": 3.5}, "largest_move_of_a_slab_atom_Å": 0.1, "wavenumbers_cm-1": "23 30 56 82 125 197 229 272 348 371 423 496 768 886 910 919 1037 1123 1140 1222 1326 1351 1356 1372 1424 1430 1444 1449 2922 2935 2947 2995 3009 3014 3026 3542", "poses_and_their_eV_above_it_on_the_structures_mesh": [["O to 1 Al", 0.0], ["O to 1 Al", 0.02], ["O to 1 Al", 0.07]], "structure_Å": "C1 0.00 0.00 4.14; H2 -0.87 0.57 3.79; H3 -0.36 -0.84 4.75; H4 0.62 0.65 4.78; C5 0.80 -0.52 2.96; H6 0.16 -1.12 2.30; C7 2.04 -1.30 3.34; H8 2.59 -1.64 2.44; H9 2.72 -0.70 3.96; H10 1.76 -2.19 3.92; O11 1.17 0.62 2.10; H12 1.95 1.10 2.46; Al(s) 1.16 0.59 0.10"}, "run_times": ["a search for a fragment's poses with the learned potential PET-MAD (96 atoms): 518 s on 16 vCPUs (AMD EPYC).", "relaxations with a learned potential, and not DFT (96 atoms): 20 s on one shared H100.", "rev-vdW-DF2 relaxation of a slab, 6 runs (84 to 96 atoms): 22 to 311 s each on 16 vCPUs (AMD EPYC, Intel Xeon).", "rev-vdW-DF2 single point on a slab, with a search for lower electronic states, 3 runs (84 to 96 atoms): 15 to 220 s each on 16 vCPUs (AMD EPYC).", "r²SCAN+rVV10 single point on a slab, with a search for lower electronic states, 2 runs (84 to 96 atoms): 85 to 115 s each on 16 vCPUs (AMD EPYC).", "optB88-vdW single point on a slab, with a search for lower electronic states, 2 runs (84 to 96 atoms): 29 to 58 s each on 16 vCPUs (AMD EPYC, Intel Xeon).", "RPBE single point on a slab, with a search for lower electronic states, 2 runs (84 to 96 atoms): 21 to 30 s each on 16 vCPUs (AMD EPYC).", "rev-vdW-DF2 force constants of an adsorbate by finite differences in the DFT code, 2 runs (96 atoms): 422 to 439 s each on 16 vCPUs (AMD EPYC)."]}